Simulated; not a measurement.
{"material": "ErS on β-Ga₂O₃(100)", "family": "contacts to zinc oxide and gallium oxide", "design": {"semiconductor": "beta-Ga2O3", "face": "(100)", "contact": "ErS"}, "name": "ErS on β-Ga₂O₃(100)", "semiconductor": "beta-Ga2O3", "semiconductor_face": "(100)", "contact": "ErS", "contact_structure": "relaxed from COD 1527342", "contact_space_group": "Fm-3m", "spin": "none, so any magnetic order is left out", "terminating_element": null, "segregated_element": null, "method": "Periodic cells of alternating semiconductor and contact, each with two interfaces and its own orientation of the contact, which takes the strain. The learned potential PET-MAD chose each cell's endings and arrangement. The DFT code then relaxed all but the semiconductor's middle in r²SCAN (PAW, 480 eV). That build's own runs of the bulk crystals set its energies and levels against tables of the crystals' lattices, energies of formation and HSE06 band edges. A barrier joins r²SCAN's Fermi level to the bulk's HSE06 band edges through the electrostatic potential in that middle. It and the interface energy are means of the cell's two interfaces. The interface energy is against the bulk semiconductor and the strained contact, whose strain energy is the learned potential's, at the chemical potentials given, which are in the middle of any range that is left free, and against the pure element for any added atoms. That with no reservoir has each cell at the potentials that favour it least, of those that the two crystals allow. A relaxation has settled once its forces are under 0.12 eV/Å and the next step promises under 0.03 eV, or once they are under 0.35 eV/Å and two steps have gained under 0.03 eV.", "check_against_measurements": {"summary": "This method failed its comparison with measurements on such contacts. Against published electron barriers of 28 contacts on ZnO and β-Ga₂O₃, it was 0.57 eV off (root mean square), and 0.28 eV too low on average. The difference between two contacts was 0.75 eV off, which is worse than the 0.25 eV of predicting none, as it makes barriers vary with the metal far more than measured ones do. Compounds and interface energies are unchecked. That comparison came before the search was made to favour stoichiometric faces, and a rerun of most of its cases was still worse than predicting none. The calculated gaps of ZnO and β-Ga₂O₃ are only 2.50 and 4.19 eV, against a measured 3.35 (as quoted in Allen's thesis, University of Canterbury, 2008) and 4.88 (as quoted by Mock et al., Physical Review B 96, 245205, 2017), so hole barriers are probably too low. So these values are this method's, and aren't known to be a real contact's.", "properties": {}}, "notes": ["the 4f electrons of Er are held in the core, as for a trivalent atom", "every interface is clean and at 0 K; the search lets the outer 3 to 4 Å of each crystal mix, which for a reactive metal can take up most or all of the contact, as that may be only 11 Å thick", "the search is short and can miss the lowest arrangement, and the barriers have no image lowering or band bending", "the k-mesh is shifted to leave out the zone's centre, so states at a band's very edge aren't sampled; a negative barrier means that the Fermi level lies in the band, and its size is rough", "the learned potential was given Y in place of Er", "in choosing the cells, any more or less O than a stoichiometric face has was priced at whichever end of the semiconductor's range of chemical potentials favours it least"], "caution": "Some of these results are doubtful; see the notes after them.", "electron_barrier_eV": 0.18, "hole_barrier_eV": 4.01, "hse06_band_gap_eV": 4.19, "interface_energy_J_per_m2": -3.21, "interface_energy_with_no_reservoir_J_per_m2": null, "values_are": "means over the cells", "cells_without_a_result": 0, "barrier_standard_error_eV": 0.46, "barrier_standard_error_is": "from the difference between a cell's two interfaces", "chemical_potentials_against_the_elements_eV": {"Ga": -2.61, "O": -1.74, "Er": -2.18, "S": -2.18}, "cells": [{"contact_face": "(100)", "contact_strains_percent": [-0.1, -4.5], "area_angstrom2": 70.6, "formula": "Er25Ga66O111S25", "electron_barrier_eV": 0.11, "hole_barrier_eV": 4.08, "interface_energy_J_per_m2": -4.03, "rough_electron_barriers_at_the_semiconductors_upper_and_lower_faces_from_the_field_in_its_middle_eV": [0.24, -0.02], "k_mesh": [4, 4, 1], "largest_force_eV_per_angstrom": 0.1, "relaxation_settled": true, "thickest_mixed_layer_angstrom": 0.6, "contact_atoms": 50, "contact_atoms_over_3.6_angstrom_from_the_semiconductors": 28, "structure_from_the_learned_potential": {"lattice_angstrom": [[6.077, 5.808, 0.0], [-6.077, 5.808, 0.0], [0.478, -4.46, 43.497]], "species": ["S", "S", "S", "S", "S", "Er", "Er", "Er", "Er", "S", "S", "S", "S", "Er", "S", "Er", "Er", "Er", "O", "Er", "O", "O", "Er", "O", "O", "O", "O", "Ga", "O", "O", "O", "O", "Ga", "O", "Ga", "O", "Ga", "O", "Ga", "O", "Ga", "Ga", "Ga", "Ga", "O", "O", "O", "O", "O", "O", "O", "O", "Ga", "Ga", "Ga", "Ga", "Ga", "Ga", "Ga", "O", "O", "O", "O", "Ga", "O", "O", "O", "O", "O", "O", "O", "O", "O", "O", "O", "O", "Ga", "Ga", "Ga", "Ga", "Ga", "Ga", "Ga", "Ga", "O", "O", "O", "O", "O", "O", "O", "O", "Ga", "Ga", "Ga", "Ga", "Ga", "Ga", "Ga", "Ga", "O", "O", "O", "O", "O", "O", "O", "O", "O", "O", "O", "O", "O", "O", "O", "O", "Ga", "Ga", "Ga", "Ga", "Ga", "Ga", "Ga", "Ga", "O", "O", "O", "O", "O", "O", "O", "O", "Ga", "Ga", "Ga", "Ga", "Ga", "Ga", "Ga", "Ga", "O", "O", "O", "O", "O", "O", "O", "O", "O", "O", "O", "O", "O", "O", "O", "O", "Ga", "Ga", "Ga", "Ga", "Ga", "Ga", "Ga", "Ga", "O", "O", "O", "O", "O", "O", "O", "O", "Ga", "Ga", "Ga", "Ga", "O", "Ga", "Ga", "Ga", "Ga", "O", "O", "O", "O", "O", "O", "O", "O", "O", "Ga", "O", "O", "O", "Er", "Er", "O", "Er", "Er", "O", "O", "Er", "Er", "S", "S", "S", "S", "S", "Er", "Er", "Er", "Er", "S", "S", "S", "S", "S", "Er", "Er", "Er", "Er", "Er", "S", "S", "S", "S", "S"], "cartesian_positions_angstrom": [[1.16, 8.547, -19.113], [3.632, 3.856, -19.267], [-0.08, 4.986, -18.652], [-0.933, 1.535, -18.589], [-3.66, 6.12, -18.566], [1.429, 2.844, -18.149], [-1.173, 7.395, -18.685], [-2.561, 3.546, -17.958], [-0.208, 10.632, -17.996], [-0.826, 8.313, -16.298], [-1.702, 4.442, -15.62], [2.523, 7.71, -16.022], [1.964, 3.55, -15.736], [0.59, 5.89, -15.728], [-0.005, 0.075, -15.42], [1.644, 9.741, -14.191], [-1.756, 9.778, -14.066], [-1.762, 1.802, -13.995], [0.385, 5.939, -13.625], [1.574, 1.761, -13.544], [-3.506, 5.723, -13.42], [3.343, 5.806, -13.358], [-1.533, 5.056, -12.931], [0.001, 9.084, -13.021], [-0.188, 2.94, -12.902], [-2.961, 3.109, -12.845], [-2.993, 8.737, -12.784], [1.775, 5.813, -12.462], [1.58, 7.217, -11.13], [-1.569, 1.587, -10.992], [1.482, 1.609, -11.08], [-1.45, 7.3, -11.087], [-0.034, 8.798, -11.089], [1.517, 4.478, -11.095], [-0.072, 2.844, -10.926], [-1.53, 10.028, -10.91], [-2.952, 8.687, -10.904], [-1.502, 4.305, -10.855], [-3.069, 2.893, -10.894], [1.52, 9.962, -10.874], [-4.568, 5.807, -10.059], [4.562, 5.82, -10.015], [-1.509, 5.908, -9.872], [1.522, 5.848, -9.799], [0.012, 0.09, -9.002], [0.001, 8.623, -9.0], [-3.082, 5.905, -8.976], [0.019, 2.934, -8.976], [3.025, 2.891, -8.976], [3.026, 8.65, -8.942], [3.081, 5.851, -8.92], [-0.003, 5.862, -8.873], [-1.5, 8.718, -7.926], [1.491, 8.718, -7.906], [-1.517, 2.904, -7.911], [1.522, 2.901, -7.888], [0.002, 11.543, -7.054], [-3.055, 5.729, -7.032], [3.056, 5.722, -7.002], [-4.568, 4.515, -7.011], [1.529, 4.506, -6.989], [4.574, 4.504, -7.008], [-1.535, 4.511, -7.011], [-0.005, 5.716, -6.971], [-4.563, 7.148, -6.883], [-1.535, 7.15, -6.89], [1.52, 7.145, -6.874], [4.575, 7.148, -6.886], [-3.037, 5.956, -5.058], [0.0, 0.149, -5.06], [-0.005, 5.959, -5.041], [3.044, 5.958, -5.051], [-3.038, 8.578, -4.931], [0.0, 2.77, -4.931], [0.0, 8.578, -4.931], [3.038, 8.578, -4.931], [-1.519, 7.369, -4.864], [1.519, 1.561, -4.864], [1.519, 7.369, -4.864], [-1.519, 1.561, -4.864], [-3.038, 4.38, -4.054], [0.0, 10.188, -4.054], [0.0, 4.38, -4.054], [3.038, 4.38, -4.054], [-1.519, 4.423, -3.02], [-4.557, 4.423, -3.02], [1.519, 4.423, -3.02], [4.557, 4.423, -3.02], [-1.519, 7.234, -2.931], [-4.557, 7.234, -2.931], [1.519, 7.234, -2.931], [4.557, 7.234, -2.931], [0.0, 7.276, -1.897], [-3.038, 7.276, -1.897], [3.038, 7.276, -1.897], [0.0, 1.469, -1.897], [-1.519, 4.288, -1.087], [1.519, 10.096, -1.087], [1.519, 4.288, -1.087], [-1.519, 10.096, -1.087], [0.0, 3.079, -1.02], [-3.038, 3.079, -1.02], [3.038, 3.079, -1.02], [0.0, 8.886, -1.02], [0.0, 5.69, -0.913], [-3.038, 5.69, -0.913], [3.038, 5.69, -0.913], [0.0, 11.498, -0.913], [-1.519, 4.504, 0.913], [-4.557, 4.504, 0.913], [1.519, 4.504, 0.913], [4.557, 4.504, 0.913], [-1.519, 7.116, 1.02], [-4.557, 7.116, 1.02], [1.519, 7.116, 1.02], [4.557, 7.116, 1.02], [0.0, 5.907, 1.087], [-3.038, 5.907, 1.087], [3.038, 5.907, 1.087], [0.0, 0.099, 1.087], [-1.519, 2.918, 1.897], [1.519, 8.726, 1.897], [1.519, 2.918, 1.897], [-1.519, 8.726, 1.897], [0.0, 2.961, 2.931], [-3.038, 2.961, 2.931], [3.038, 2.961, 2.931], [0.0, 8.769, 2.931], [0.0, 5.772, 3.02], [-3.038, 5.772, 3.02], [3.038, 5.772, 3.02], [0.0, 11.58, 3.02], [1.519, 5.814, 4.054], [-1.519, 5.814, 4.054], [4.557, 5.814, 4.054], [-4.557, 5.814, 4.054], [0.0, 2.826, 4.864], [3.038, 8.634, 4.864], [-3.038, 8.634, 4.864], [0.0, 8.634, 4.864], [1.519, 1.616, 4.931], [-1.519, 1.616, 4.931], [-1.519, 7.424, 4.931], [1.519, 7.424, 4.931], [1.519, 4.232, 5.051], [-1.519, 4.233, 5.045], [-1.514, 10.042, 5.054], [1.514, 10.045, 5.057], [-3.05, 3.049, 6.866], [0.001, 8.847, 6.883], [3.055, 3.049, 6.878], [-0.006, 3.043, 6.886], [0.0, 5.669, 6.978], [3.048, 5.658, 6.977], [-0.007, 11.474, 7.004], [-3.046, 5.67, 6.986], [-1.526, 4.461, 7.006], [1.52, 4.454, 7.02], [4.565, 4.449, 7.047], [-4.566, 4.46, 7.045], [3.039, 7.274, 7.836], [0.002, 7.273, 7.868], [-3.014, 7.281, 7.867], [-0.014, 1.46, 7.895], [1.539, 1.537, 8.886], [1.532, 7.274, 8.911], [-1.56, 1.532, 8.924], [-1.5, 7.267, 8.944], [-1.547, 4.349, 8.934], [1.526, 4.364, 8.957], [-1.499, 10.093, 8.998], [1.51, 10.087, 8.992], [-3.041, 4.387, 9.963], [3.046, 4.333, 9.981], [-0.02, 4.352, 9.921], [-0.001, 10.148, 10.08], [0.04, 0.231, 10.708], [1.52, 7.221, 10.821], [4.645, 7.203, 10.881], [1.431, 1.602, 10.819], [-1.538, 7.371, 10.897], [3.019, 5.915, 11.0], [-3.062, 8.564, 10.939], [2.998, 8.641, 11.065], [0.078, 8.528, 11.038], [-2.961, 5.894, 11.021], [-0.086, 2.86, 10.976], [0.025, 5.896, 10.975], [-1.058, 10.284, 12.715], [-4.804, 7.17, 12.702], [3.107, 8.577, 12.973], [4.445, 7.296, 12.917], [1.621, 7.187, 13.01], [-1.436, 7.203, 12.968], [3.306, 5.327, 13.335], [-3.252, 5.997, 13.253], [1.465, 4.095, 13.648], [0.016, 5.529, 13.206], [-0.061, 8.85, 13.67], [-1.608, 4.071, 13.746], [-4.091, 3.968, 13.887], [0.158, 2.393, 14.092], [-2.805, 4.137, 15.827], [3.866, 4.18, 15.922], [-3.948, 6.639, 15.845], [-1.673, 1.746, 16.255], [-0.367, 5.598, 16.073], [0.978, 8.481, 16.614], [-1.824, 7.661, 17.111], [2.158, 5.877, 17.161], [-0.816, 2.423, 18.659], [-4.852, 3.535, 19.061], [-2.414, 4.696, 18.666], [2.817, 7.108, 19.521], [1.449, 3.857, 18.889], [-0.998, 7.896, 19.675], [0.252, 0.151, 19.405], [-1.855, 5.498, 21.142], [2.9, 7.493, 22.12], [1.811, 4.109, 21.487], [0.498, 0.567, 21.963], [-0.772, 8.634, 22.259], [4.161, 5.183, 22.447], [-3.239, 7.545, 22.174], [-4.349, 4.027, 21.925], [0.508, 6.326, 22.331], [-0.756, 2.958, 21.741]]}, "structure_relaxed_in_r2scan": {"lattice_angstrom": [[6.077, 5.808, 0.0], [-6.077, 5.808, 0.0], [0.418, -4.537, 43.061]], "species": ["S", "S", "S", "S", "S", "Er", "Er", "Er", "Er", "S", "S", "S", "S", "Er", "S", "Er", "Er", "Er", "O", "Er", "O", "O", "Er", "O", "O", "O", "O", "Ga", "O", "O", "O", "O", "Ga", "O", "Ga", "O", "Ga", "O", "Ga", "O", "Ga", "Ga", "Ga", "Ga", "O", "O", "O", "O", "O", "O", "O", "O", "Ga", "Ga", "Ga", "Ga", "Ga", "Ga", "Ga", "O", "O", "O", "O", "Ga", "O", "O", "O", "O", "O", "O", "O", "O", "O", "O", "O", "O", "Ga", "Ga", "Ga", "Ga", "Ga", "Ga", "Ga", "Ga", "O", "O", "O", "O", "O", "O", "O", "O", "Ga", "Ga", "Ga", "Ga", "Ga", "Ga", "Ga", "Ga", "O", "O", "O", "O", "O", "O", "O", "O", "O", "O", "O", "O", "O", "O", "O", "O", "Ga", "Ga", "Ga", "Ga", "Ga", "Ga", "Ga", "Ga", "O", "O", "O", "O", "O", "O", "O", "O", "Ga", "Ga", "Ga", "Ga", "Ga", "Ga", "Ga", "Ga", "O", "O", "O", "O", "O", "O", "O", "O", "O", "O", "O", "O", "O", "O", "O", "O", "Ga", "Ga", "Ga", "Ga", "Ga", "Ga", "Ga", "Ga", "O", "O", "O", "O", "O", "O", "O", "O", "Ga", "Ga", "Ga", "Ga", "O", "Ga", "Ga", "Ga", "Ga", "O", "O", "O", "O", "O", "O", "O", "O", "O", "Ga", "O", "O", "O", "Er", "Er", "O", "Er", "Er", "O", "O", "Er", "Er", "S", "S", "S", "S", "S", "Er", "Er", "Er", "Er", "S", "S", "S", "S", "S", "Er", "Er", "Er", "Er", "Er", "S", "S", "S", "S", "S"], "cartesian_positions_angstrom": [[1.127, 8.554, -18.896], [3.624, 3.872, -19.057], [-0.09, 5.022, -18.492], [-0.963, 1.556, -18.454], [-3.667, 6.148, -18.376], [1.377, 2.85, -18.091], [-1.207, 7.409, -18.543], [-2.574, 3.558, -17.888], [-0.202, 10.673, -17.938], [-0.879, 8.226, -16.152], [-1.679, 4.38, -15.552], [2.463, 7.748, -15.93], [1.946, 3.551, -15.682], [0.582, 5.881, -15.675], [-0.01, 0.052, -15.335], [1.65, 9.753, -14.123], [-1.758, 9.783, -14.05], [-1.767, 1.796, -14.018], [0.362, 5.889, -13.589], [1.589, 1.756, -13.544], [-3.496, 5.721, -13.354], [3.357, 5.815, -13.351], [-1.541, 4.995, -12.954], [-0.012, 9.121, -12.99], [-0.184, 2.878, -12.897], [-2.943, 3.095, -12.829], [-3.006, 8.754, -12.785], [1.781, 5.788, -12.469], [1.59, 7.2, -11.127], [-1.565, 1.599, -10.94], [1.489, 1.607, -11.069], [-1.446, 7.333, -11.051], [-0.045, 8.81, -11.087], [1.522, 4.466, -11.079], [-0.065, 2.841, -10.938], [-1.539, 10.038, -10.885], [-2.952, 8.688, -10.912], [-1.488, 4.313, -10.874], [-3.07, 2.878, -10.896], [1.524, 9.953, -10.861], [-4.562, 5.805, -10.06], [4.56, 5.825, -9.992], [-1.507, 5.907, -9.886], [1.52, 5.844, -9.799], [0.02, 0.079, -8.989], [0.007, 8.636, -8.982], [-3.074, 5.892, -8.973], [0.022, 2.936, -8.971], [3.024, 2.893, -8.968], [3.028, 8.664, -8.933], [3.073, 5.852, -8.903], [-0.006, 5.862, -8.869], [-1.501, 8.722, -7.932], [1.496, 8.725, -7.904], [-1.513, 2.909, -7.917], [1.522, 2.906, -7.892], [0.005, 11.544, -7.052], [-3.05, 5.732, -7.035], [3.057, 5.722, -6.997], [-4.563, 4.518, -6.994], [1.528, 4.508, -6.976], [4.575, 4.506, -6.999], [-1.532, 4.511, -6.999], [-0.005, 5.719, -6.973], [-4.56, 7.15, -6.875], [-1.535, 7.152, -6.881], [1.521, 7.146, -6.863], [4.577, 7.151, -6.88], [-3.038, 5.961, -5.046], [0.0, 0.154, -5.047], [-0.004, 5.964, -5.031], [3.045, 5.962, -5.038], [-3.038, 8.578, -4.931], [0.0, 2.77, -4.931], [0.0, 8.578, -4.931], [3.038, 8.578, -4.931], [-1.519, 7.369, -4.864], [1.519, 1.561, -4.864], [1.519, 7.369, -4.864], [-1.519, 1.561, -4.864], [-3.038, 4.38, -4.054], [0.0, 10.188, -4.054], [0.0, 4.38, -4.054], [3.038, 4.38, -4.054], [-1.519, 4.423, -3.02], [-4.557, 4.423, -3.02], [1.519, 4.423, -3.02], [4.557, 4.423, -3.02], [-1.519, 7.234, -2.931], [-4.557, 7.234, -2.931], [1.519, 7.234, -2.931], [4.557, 7.234, -2.931], [0.0, 7.276, -1.897], [-3.038, 7.276, -1.897], [3.038, 7.276, -1.897], [0.0, 1.469, -1.897], [-1.519, 4.288, -1.087], [1.519, 10.096, -1.087], [1.519, 4.288, -1.087], [-1.519, 10.096, -1.087], [0.0, 3.079, -1.02], [-3.038, 3.079, -1.02], [3.038, 3.079, -1.02], [0.0, 8.886, -1.02], [0.0, 5.69, -0.913], [-3.038, 5.69, -0.913], [3.038, 5.69, -0.913], [0.0, 11.498, -0.913], [-1.519, 4.504, 0.913], [-4.557, 4.504, 0.913], [1.519, 4.504, 0.913], [4.557, 4.504, 0.913], [-1.519, 7.116, 1.02], [-4.557, 7.116, 1.02], [1.519, 7.116, 1.02], [4.557, 7.116, 1.02], [0.0, 5.907, 1.087], [-3.038, 5.907, 1.087], [3.038, 5.907, 1.087], [0.0, 0.099, 1.087], [-1.519, 2.918, 1.897], [1.519, 8.726, 1.897], [1.519, 2.918, 1.897], [-1.519, 8.726, 1.897], [0.0, 2.961, 2.931], [-3.038, 2.961, 2.931], [3.038, 2.961, 2.931], [0.0, 8.769, 2.931], [0.0, 5.772, 3.02], [-3.038, 5.772, 3.02], [3.038, 5.772, 3.02], [0.0, 11.58, 3.02], [1.519, 5.814, 4.054], [-1.519, 5.814, 4.054], [4.557, 5.814, 4.054], [-4.557, 5.814, 4.054], [0.0, 2.826, 4.864], [3.038, 8.634, 4.864], [-3.038, 8.634, 4.864], [0.0, 8.634, 4.864], [1.519, 1.616, 4.931], [-1.519, 1.616, 4.931], [-1.519, 7.424, 4.931], [1.519, 7.424, 4.931], [1.519, 4.227, 5.039], [-1.519, 4.228, 5.034], [-1.513, 10.036, 5.04], [1.516, 10.04, 5.045], [-3.05, 3.048, 6.861], [0.002, 8.844, 6.875], [3.057, 3.046, 6.87], [-0.006, 3.041, 6.876], [0.005, 5.667, 6.964], [3.045, 5.656, 6.969], [-0.007, 11.47, 6.991], [-3.04, 5.666, 6.982], [-1.52, 4.456, 7.012], [1.521, 4.447, 7.029], [4.564, 4.444, 7.05], [-4.565, 4.457, 7.051], [3.034, 7.268, 7.841], [0.007, 7.266, 7.871], [-3.008, 7.276, 7.872], [-0.014, 1.452, 7.898], [1.541, 1.532, 8.872], [1.531, 7.271, 8.911], [-1.56, 1.53, 8.911], [-1.492, 7.262, 8.939], [-1.536, 4.353, 8.935], [1.524, 4.365, 8.962], [-1.503, 10.099, 8.992], [1.502, 10.096, 8.989], [-3.042, 4.386, 9.956], [3.047, 4.326, 9.993], [-0.017, 4.354, 9.944], [-0.014, 10.15, 10.091], [0.041, 0.246, 10.669], [1.527, 7.21, 10.834], [4.644, 7.206, 10.874], [1.438, 1.588, 10.818], [-1.53, 7.358, 10.902], [3.018, 5.922, 10.981], [-3.06, 8.536, 10.9], [3.016, 8.638, 11.04], [0.101, 8.527, 11.031], [-2.958, 5.888, 11.02], [-0.078, 2.848, 10.971], [0.017, 5.898, 10.994], [-1.147, 10.253, 12.559], [-4.796, 7.146, 12.691], [3.129, 8.609, 12.951], [4.453, 7.306, 12.89], [1.625, 7.211, 12.971], [-1.417, 7.239, 12.943], [3.31, 5.353, 13.304], [-3.219, 6.029, 13.24], [1.471, 4.137, 13.507], [0.03, 5.593, 13.243], [-0.049, 8.913, 13.538], [-1.582, 4.121, 13.684], [-4.082, 4.024, 13.799], [0.172, 2.455, 13.988], [-2.772, 4.182, 15.767], [3.91, 4.262, 15.788], [-3.855, 6.681, 15.776], [-1.601, 1.833, 16.153], [-0.316, 5.626, 15.999], [1.035, 8.521, 16.451], [-1.717, 7.74, 16.932], [2.165, 5.889, 17.091], [-0.821, 2.461, 18.565], [-4.837, 3.577, 18.899], [-2.406, 4.693, 18.588], [2.813, 7.182, 19.332], [1.418, 3.914, 18.772], [-0.946, 7.933, 19.423], [0.198, 0.148, 19.211], [-1.944, 5.375, 21.146], [2.823, 7.423, 21.903], [1.713, 4.044, 21.394], [0.436, 0.502, 21.74], [-0.867, 8.601, 21.948], [4.077, 5.135, 22.205], [-3.295, 7.497, 21.882], [-4.42, 3.969, 21.77], [0.432, 6.301, 22.114], [-0.813, 2.874, 21.586]]}}, {"contact_face": "(311)", "contact_strains_percent": [0.7, -4.7], "area_angstrom2": 70.6, "formula": "Er24Ga69O111S21", "electron_barrier_eV": 0.24, "hole_barrier_eV": 3.95, "interface_energy_J_per_m2": -2.38, "rough_electron_barriers_at_the_semiconductors_upper_and_lower_faces_from_the_field_in_its_middle_eV": [-0.68, 1.15], "k_mesh": [4, 4, 1], "largest_force_eV_per_angstrom": 0.091, "relaxation_settled": true, "thickest_mixed_layer_angstrom": 1.7, "contact_atoms": 45, "contact_atoms_over_3.6_angstrom_from_the_semiconductors": 21, "structure_from_the_learned_potential": {"lattice_angstrom": [[6.077, 5.808, 0.0], [-6.077, 5.808, 0.0], [0.538, 0.799, 42.291]], "species": ["S", "S", "S", "Er", "S", "S", "S", "Er", "Er", "O", "O", "Er", "O", "O", "Er", "O", "Er", "Ga", "O", "Er", "O", "Ga", "O", "Ga", "O", "O", "O", "O", "O", "Ga", "O", "O", "Ga", "Ga", "Ga", "Ga", "Ga", "Ga", "O", "O", "O", "O", "O", "O", "O", "O", "Ga", "Ga", "Ga", "Ga", "Ga", "Ga", "Ga", "Ga", "O", "O", "O", "O", "O", "O", "O", "O", "O", "O", "O", "O", "O", "O", "O", "O", "Ga", "Ga", "Ga", "Ga", "Ga", "Ga", "Ga", "Ga", "O", "O", "O", "O", "O", "O", "O", "O", "Ga", "Ga", "Ga", "Ga", "Ga", "Ga", "Ga", "Ga", "O", "O", "O", "O", "O", "O", "O", "O", "O", "O", "O", "O", "O", "O", "O", "O", "Ga", "Ga", "Ga", "Ga", "Ga", "Ga", "Ga", "Ga", "O", "O", "O", "O", "O", "O", "O", "O", "Ga", "Ga", "Ga", "Ga", "Ga", "Ga", "Ga", "Ga", "O", "O", "O", "O", "O", "O", "O", "O", "O", "O", "O", "O", "O", "O", "O", "O", "Ga", "Ga", "Ga", "Ga", "Ga", "Ga", "Ga", "Ga", "O", "O", "O", "O", "O", "O", "O", "O", "Ga", "Ga", "Ga", "Ga", "Ga", "Ga", "Ga", "O", "O", "O", "Ga", "O", "O", "O", "O", "O", "O", "O", "O", "Ga", "Ga", "Ga", "Er", "O", "O", "Er", "O", "O", "O", "Er", "Er", "Er", "S", "S", "S", "S", "S", "S", "Er", "Er", "Er", "S", "S", "S", "Er", "Er", "Er", "S", "S", "S", "Er", "Er", "Er", "S", "S", "S", "Er", "Er", "Er"], "cartesian_positions_angstrom": [[0.09, 0.287, -17.573], [0.186, 4.229, -17.527], [0.129, 8.026, -17.503], [1.765, 2.205, -16.619], [-2.856, 5.775, -16.182], [3.615, 4.15, -15.931], [3.358, 8.299, -15.831], [1.541, 6.262, -15.813], [0.94, 10.019, -15.551], [0.035, 5.416, -14.433], [2.009, 2.167, -14.443], [-1.69, 7.525, -14.418], [0.478, 8.176, -14.306], [-5.702, 5.623, -14.009], [-1.725, 4.26, -13.678], [2.53, 6.091, -13.722], [1.62, 4.058, -13.349], [-4.414, 6.639, -13.133], [-2.652, 6.123, -13.061], [4.631, 6.664, -13.013], [-0.225, 2.802, -13.001], [1.599, 7.527, -12.972], [3.022, 8.622, -12.739], [-1.894, 9.078, -11.98], [4.432, 5.054, -11.467], [1.069, 1.162, -11.4], [1.35, 4.19, -11.201], [1.394, 7.123, -11.16], [-1.513, 4.413, -11.112], [-0.034, 2.917, -10.914], [-1.598, 1.77, -10.887], [1.38, 9.789, -10.891], [-2.965, 3.184, -10.782], [0.019, 8.352, -10.521], [-1.552, 6.108, -10.195], [-4.662, 5.675, -10.08], [1.466, 5.574, -10.017], [4.482, 6.0, -9.886], [-3.083, 5.87, -9.16], [-0.055, 5.863, -9.046], [0.056, 2.884, -8.998], [2.931, 5.863, -8.98], [-0.042, 0.017, -8.977], [3.112, 2.95, -8.96], [-3.01, 2.903, -8.894], [0.047, 8.701, -8.72], [1.61, 2.911, -7.948], [-1.442, 2.946, -7.88], [-1.572, 8.76, -7.806], [1.606, 8.744, -7.745], [-3.031, 5.794, -7.081], [-0.013, 5.746, -7.054], [0.003, 11.571, -7.017], [3.007, 5.719, -7.007], [-1.527, 4.552, -7.03], [1.484, 4.523, -7.036], [-4.521, 4.583, -6.994], [4.552, 4.57, -6.949], [4.568, 7.165, -6.919], [-4.554, 7.159, -6.918], [-1.528, 7.134, -6.892], [1.54, 7.132, -6.862], [-3.039, 5.965, -5.062], [0.004, 0.162, -5.053], [0.001, 5.956, -5.068], [3.044, 5.963, -5.051], [-3.038, 8.578, -4.931], [0.0, 2.77, -4.931], [0.0, 8.578, -4.931], [3.038, 8.578, -4.931], [-1.519, 7.369, -4.864], [1.519, 1.561, -4.864], [1.519, 7.369, -4.864], [-1.519, 1.561, -4.864], [-3.038, 4.38, -4.054], [0.0, 10.188, -4.054], [0.0, 4.38, -4.054], [3.038, 4.38, -4.054], [-1.519, 4.423, -3.02], [-4.557, 4.423, -3.02], [1.519, 4.423, -3.02], [4.557, 4.423, -3.02], [-1.519, 7.234, -2.931], [-4.557, 7.234, -2.931], [1.519, 7.234, -2.931], [4.557, 7.234, -2.931], [0.0, 7.276, -1.897], [-3.038, 7.276, -1.897], [3.038, 7.276, -1.897], [0.0, 1.469, -1.897], [-1.519, 4.288, -1.087], [1.519, 10.096, -1.087], [1.519, 4.288, -1.087], [-1.519, 10.096, -1.087], [0.0, 3.079, -1.02], [-3.038, 3.079, -1.02], [3.038, 3.079, -1.02], [0.0, 8.886, -1.02], [0.0, 5.69, -0.913], [-3.038, 5.69, -0.913], [3.038, 5.69, -0.913], [0.0, 11.498, -0.913], [-1.519, 4.504, 0.913], [-4.557, 4.504, 0.913], [1.519, 4.504, 0.913], [4.557, 4.504, 0.913], [-1.519, 7.116, 1.02], [-4.557, 7.116, 1.02], [1.519, 7.116, 1.02], [4.557, 7.116, 1.02], [0.0, 5.907, 1.087], [-3.038, 5.907, 1.087], [3.038, 5.907, 1.087], [0.0, 0.099, 1.087], [-1.519, 2.918, 1.897], [1.519, 8.726, 1.897], [1.519, 2.918, 1.897], [-1.519, 8.726, 1.897], [0.0, 2.961, 2.931], [-3.038, 2.961, 2.931], [3.038, 2.961, 2.931], [0.0, 8.769, 2.931], [0.0, 5.772, 3.02], [-3.038, 5.772, 3.02], [3.038, 5.772, 3.02], [0.0, 11.58, 3.02], [1.519, 5.814, 4.054], [-1.519, 5.814, 4.054], [4.557, 5.814, 4.054], [-4.557, 5.814, 4.054], [0.0, 2.826, 4.864], [3.038, 8.634, 4.864], [-3.038, 8.634, 4.864], [0.0, 8.634, 4.864], [1.519, 1.616, 4.931], [-1.519, 1.616, 4.931], [-1.519, 7.424, 4.931], [1.519, 7.424, 4.931], [1.519, 4.239, 5.078], [-1.522, 4.238, 5.084], [-1.521, 10.048, 5.084], [1.521, 10.042, 5.075], [3.024, 3.058, 6.902], [-0.002, 3.047, 6.906], [0.01, 8.855, 6.911], [-3.037, 3.034, 6.924], [-3.047, 5.64, 7.023], [0.003, 11.449, 7.03], [0.011, 5.644, 7.035], [3.02, 5.655, 7.068], [4.547, 4.458, 7.036], [-1.519, 4.442, 7.044], [-4.556, 4.43, 7.036], [1.515, 4.44, 7.053], [-3.064, 7.268, 7.816], [-0.011, 1.458, 7.837], [0.033, 7.266, 7.847], [3.022, 7.272, 7.911], [-1.53, 7.295, 8.853], [1.503, 1.488, 8.926], [-1.501, 1.479, 8.941], [1.504, 7.289, 8.997], [-1.54, 10.132, 9.005], [-1.508, 4.327, 9.024], [1.536, 10.126, 9.023], [1.5, 4.297, 9.075], [-0.012, 10.075, 9.975], [3.037, 4.407, 10.047], [-3.02, 4.387, 10.029], [-0.018, 4.386, 10.076], [-1.499, 7.245, 10.71], [-4.522, 7.276, 10.799], [4.576, 7.157, 10.829], [3.067, 5.993, 10.992], [-3.052, 5.981, 11.013], [-2.974, 8.578, 11.048], [1.442, 7.204, 10.949], [-0.097, 5.961, 11.066], [-0.059, 8.563, 11.048], [-0.074, 2.746, 11.066], [-6.019, 5.838, 11.069], [3.112, 8.63, 11.099], [1.471, 4.204, 12.838], [1.485, 1.559, 12.867], [1.589, 7.42, 12.894], [2.984, 3.003, 13.073], [0.13, 2.9, 13.063], [3.082, 8.448, 13.04], [-4.961, 5.265, 13.093], [-1.404, 1.653, 13.145], [-3.068, 4.374, 13.591], [1.145, 5.79, 14.232], [-0.355, 10.666, 14.608], [-0.331, 3.461, 14.819], [-0.731, 6.602, 14.936], [-1.197, 8.737, 15.262], [-1.932, 4.84, 15.444], [5.0, 6.815, 15.383], [-4.059, 6.574, 16.135], [2.586, 8.173, 15.837], [2.873, 4.829, 16.165], [-0.371, 4.943, 17.863], [-0.423, 8.72, 17.91], [-0.633, 1.24, 18.054], [1.65, 6.828, 17.933], [1.526, 2.988, 17.769], [-4.916, 5.065, 18.357], [2.708, 4.912, 19.613], [-3.354, 6.959, 19.572], [-3.363, 3.049, 19.575], [-1.556, 4.973, 20.29], [-1.669, 1.103, 20.531], [-1.601, 8.836, 20.434], [-0.011, 3.049, 21.388], [0.084, -0.825, 21.17], [0.072, 6.895, 21.252], [-4.383, 3.04, 22.162], [1.706, 4.97, 22.182], [1.687, 1.103, 22.144], [-2.739, 1.124, 23.109], [3.36, 3.018, 23.022], [-2.674, 4.973, 22.859], [-1.024, 6.875, 23.797], [-1.117, 3.093, 24.014], [5.055, 4.963, 23.781]]}, "structure_relaxed_in_r2scan": {"lattice_angstrom": [[6.077, 5.808, 0.0], [-6.077, 5.808, 0.0], [0.492, 0.806, 41.904]], "species": ["S", "S", "S", "Er", "S", "S", "S", "Er", "Er", "O", "O", "Er", "O", "O", "Er", "O", "Er", "Ga", "O", "Er", "O", "Ga", "O", "Ga", "O", "O", "O", "O", "O", "Ga", "O", "O", "Ga", "Ga", "Ga", "Ga", "Ga", "Ga", "O", "O", "O", "O", "O", "O", "O", "O", "Ga", "Ga", "Ga", "Ga", "Ga", "Ga", "Ga", "Ga", "O", "O", "O", "O", "O", "O", "O", "O", "O", "O", "O", "O", "O", "O", "O", "O", "Ga", "Ga", "Ga", "Ga", "Ga", "Ga", "Ga", "Ga", "O", "O", "O", "O", "O", "O", "O", "O", "Ga", "Ga", "Ga", "Ga", "Ga", "Ga", "Ga", "Ga", "O", "O", "O", "O", "O", "O", "O", "O", "O", "O", "O", "O", "O", "O", "O", "O", "Ga", "Ga", "Ga", "Ga", "Ga", "Ga", "Ga", "Ga", "O", "O", "O", "O", "O", "O", "O", "O", "Ga", "Ga", "Ga", "Ga", "Ga", "Ga", "Ga", "Ga", "O", "O", "O", "O", "O", "O", "O", "O", "O", "O", "O", "O", "O", "O", "O", "O", "Ga", "Ga", "Ga", "Ga", "Ga", "Ga", "Ga", "Ga", "O", "O", "O", "O", "O", "O", "O", "O", "Ga", "Ga", "Ga", "Ga", "Ga", "Ga", "Ga", "O", "O", "O", "Ga", "O", "O", "O", "O", "O", "O", "O", "O", "Ga", "Ga", "Ga", "Er", "O", "O", "Er", "O", "O", "O", "Er", "Er", "Er", "S", "S", "S", "S", "S", "S", "Er", "Er", "Er", "S", "S", "S", "Er", "Er", "Er", "S", "S", "S", "Er", "Er", "Er", "S", "S", "S", "Er", "Er", "Er"], "cartesian_positions_angstrom": [[0.105, 0.322, -17.44], [0.211, 4.224, -17.417], [0.156, 8.036, -17.428], [1.828, 2.217, -16.526], [-2.823, 5.814, -16.119], [3.672, 4.144, -15.809], [3.349, 8.324, -15.723], [1.497, 6.282, -15.69], [0.881, 10.051, -15.43], [0.044, 5.403, -14.336], [2.005, 2.19, -14.379], [-1.721, 7.517, -14.31], [0.46, 8.157, -14.309], [-5.754, 5.638, -13.923], [-1.705, 4.255, -13.611], [2.49, 6.113, -13.696], [1.633, 4.073, -13.282], [-4.447, 6.662, -13.072], [-2.712, 6.065, -13.102], [4.57, 6.725, -13.009], [-0.209, 2.802, -12.988], [1.557, 7.546, -12.932], [3.02, 8.609, -12.718], [-1.842, 9.097, -11.897], [4.213, 5.149, -11.531], [1.095, 1.244, -11.331], [1.348, 4.241, -11.174], [1.319, 7.206, -11.124], [-1.463, 4.389, -11.11], [-0.022, 2.953, -10.898], [-1.576, 1.783, -10.873], [1.549, 9.957, -10.833], [-2.901, 3.222, -10.765], [0.106, 8.659, -10.624], [-1.575, 6.184, -10.19], [-4.6, 5.803, -9.998], [1.416, 5.655, -10.007], [4.456, 6.0, -9.916], [-3.073, 5.865, -9.004], [-0.07, 5.814, -8.976], [0.065, 2.871, -8.954], [2.92, 5.871, -8.968], [-0.071, -0.015, -8.984], [3.101, 2.951, -8.92], [-2.992, 2.904, -8.866], [0.057, 8.672, -8.762], [1.609, 2.924, -7.911], [-1.436, 2.951, -7.861], [-1.545, 8.737, -7.832], [1.597, 8.742, -7.768], [-3.031, 5.765, -7.067], [-0.013, 5.736, -7.057], [-0.005, 11.559, -7.024], [3.013, 5.718, -7.019], [-1.522, 4.525, -6.941], [1.499, 4.516, -6.96], [-4.548, 4.557, -6.938], [4.555, 4.55, -6.939], [4.57, 7.158, -6.887], [-4.57, 7.153, -6.879], [-1.518, 7.137, -6.849], [1.544, 7.139, -6.838], [-3.042, 5.972, -5.028], [-0.002, 0.166, -5.022], [0.005, 5.968, -5.029], [3.048, 5.969, -5.023], [-3.038, 8.578, -4.931], [0.0, 2.77, -4.931], [0.0, 8.578, -4.931], [3.038, 8.578, -4.931], [-1.519, 7.369, -4.864], [1.519, 1.561, -4.864], [1.519, 7.369, -4.864], [-1.519, 1.561, -4.864], [-3.038, 4.38, -4.054], [0.0, 10.188, -4.054], [0.0, 4.38, -4.054], [3.038, 4.38, -4.054], [-1.519, 4.423, -3.02], [-4.557, 4.423, -3.02], [1.519, 4.423, -3.02], [4.557, 4.423, -3.02], [-1.519, 7.234, -2.931], [-4.557, 7.234, -2.931], [1.519, 7.234, -2.931], [4.557, 7.234, -2.931], [0.0, 7.276, -1.897], [-3.038, 7.276, -1.897], [3.038, 7.276, -1.897], [0.0, 1.469, -1.897], [-1.519, 4.288, -1.087], [1.519, 10.096, -1.087], [1.519, 4.288, -1.087], [-1.519, 10.096, -1.087], [0.0, 3.079, -1.02], [-3.038, 3.079, -1.02], [3.038, 3.079, -1.02], [0.0, 8.886, -1.02], [0.0, 5.69, -0.913], [-3.038, 5.69, -0.913], [3.038, 5.69, -0.913], [0.0, 11.498, -0.913], [-1.519, 4.504, 0.913], [-4.557, 4.504, 0.913], [1.519, 4.504, 0.913], [4.557, 4.504, 0.913], [-1.519, 7.116, 1.02], [-4.557, 7.116, 1.02], [1.519, 7.116, 1.02], [4.557, 7.116, 1.02], [0.0, 5.907, 1.087], [-3.038, 5.907, 1.087], [3.038, 5.907, 1.087], [0.0, 0.099, 1.087], [-1.519, 2.918, 1.897], [1.519, 8.726, 1.897], [1.519, 2.918, 1.897], [-1.519, 8.726, 1.897], [0.0, 2.961, 2.931], [-3.038, 2.961, 2.931], [3.038, 2.961, 2.931], [0.0, 8.769, 2.931], [0.0, 5.772, 3.02], [-3.038, 5.772, 3.02], [3.038, 5.772, 3.02], [0.0, 11.58, 3.02], [1.519, 5.814, 4.054], [-1.519, 5.814, 4.054], [4.557, 5.814, 4.054], [-4.557, 5.814, 4.054], [0.0, 2.826, 4.864], [3.038, 8.634, 4.864], [-3.038, 8.634, 4.864], [0.0, 8.634, 4.864], [1.519, 1.616, 4.931], [-1.519, 1.616, 4.931], [-1.519, 7.424, 4.931], [1.519, 7.424, 4.931], [1.517, 4.234, 5.059], [-1.523, 4.23, 5.057], [-1.524, 10.042, 5.061], [1.52, 10.035, 5.055], [3.023, 3.055, 6.881], [-0.005, 3.042, 6.89], [0.004, 8.855, 6.888], [-3.034, 3.028, 6.908], [-3.05, 5.643, 6.98], [-0.001, 11.465, 7.001], [0.002, 5.651, 7.001], [3.031, 5.666, 7.045], [4.552, 4.46, 7.047], [-1.522, 4.44, 7.049], [-4.56, 4.433, 7.047], [1.515, 4.451, 7.056], [-3.069, 7.263, 7.817], [-0.021, 1.46, 7.868], [0.022, 7.266, 7.86], [3.041, 7.274, 7.944], [-1.544, 7.292, 8.843], [1.507, 1.49, 8.914], [-1.493, 1.472, 8.984], [1.504, 7.298, 8.97], [-1.524, 10.155, 9.0], [-1.522, 4.33, 9.003], [1.529, 10.145, 9.007], [1.494, 4.312, 9.03], [-0.003, 10.104, 10.018], [3.03, 4.41, 10.028], [-3.028, 4.392, 10.04], [-0.022, 4.374, 10.064], [-1.512, 7.25, 10.721], [-4.537, 7.282, 10.814], [4.573, 7.138, 10.927], [3.038, 5.989, 10.966], [-3.054, 6.0, 11.004], [-3.016, 8.603, 11.029], [1.429, 7.214, 10.938], [-0.092, 5.962, 11.011], [-0.079, 8.543, 10.993], [-0.048, 2.768, 11.072], [-5.977, 5.84, 11.123], [3.08, 8.638, 11.082], [1.397, 4.212, 13.031], [1.49, 1.599, 12.87], [1.556, 7.459, 12.858], [2.95, 3.021, 13.094], [0.094, 2.874, 13.13], [3.071, 8.455, 13.044], [-4.827, 5.339, 13.216], [-1.446, 1.609, 13.004], [-2.97, 4.368, 13.608], [1.232, 5.933, 14.274], [-0.343, 10.62, 14.497], [-0.505, 3.127, 14.907], [-0.709, 6.529, 14.872], [-1.103, 8.73, 15.203], [-1.871, 4.806, 15.46], [4.965, 6.73, 15.364], [-4.052, 6.44, 16.013], [2.525, 8.011, 15.757], [2.933, 4.681, 16.056], [-0.292, 4.905, 17.764], [-0.414, 8.745, 17.803], [-0.575, 1.271, 17.946], [1.586, 6.859, 17.979], [1.591, 2.927, 17.643], [-4.966, 5.08, 18.51], [2.758, 4.929, 19.467], [-3.286, 6.983, 19.417], [-3.292, 3.064, 19.4], [-1.556, 4.986, 20.123], [-1.656, 1.103, 20.359], [-1.594, 8.876, 20.301], [0.005, 3.064, 21.223], [0.084, -0.807, 21.018], [0.117, 6.912, 21.002], [-4.383, 3.075, 21.925], [1.752, 4.98, 21.976], [1.701, 1.119, 21.934], [-2.742, 1.145, 22.892], [3.364, 3.032, 22.815], [-2.66, 4.993, 22.63], [-1.004, 6.91, 23.54], [-1.127, 3.102, 23.815], [5.068, 4.983, 23.525]]}}], "notes_on_the_results": {"why_null": "Values of interface_energy_with_no_reservoir_J_per_m2 that aren't known to be sound are left out.", "notes": ["in cells 1 and 2 one or more of the contact's atoms have at least four O neighbours, as in their oxide, which the mixed layer's thickness can miss; the barrier is that of this reacted interface", "in cells 1 and 2 the two interfaces together hold much more O than the semiconductor's formula gives, as the search could add and remove atoms; a real contact with less O to draw on could have another barrier", "at electron barriers under 0.31 eV the Fermi level is inside r²SCAN's own conduction band, whose electrons may hold the barrier up", "in 1 of its 2 cells the two crystals have mixed, so the interface isn't abrupt: the barrier there is that of the mixed layer found, and not of the contact's own crystal and face, and the interface energy includes the heat of that reaction, as far as this thin cell and short search let it go", "the search could add or remove atoms at the chemical potentials given, as if from a reservoir, and the interface energy includes what that gained", "the valence edge is the highest level on the k-mesh, without spin–orbit coupling, so the gap and the hole barrier may be a little over this method's converged values", "the bulk lattices, and any relaxation that isn't's, with its printed forces, are from older builds, which hold a lanthanide's 4f shell in the core by other PAW files: pslibrary's, with an added f projector"]}, "run_times": ["structure search with the learned potential PET-MAD, 3 runs (213 to 227 atoms): 817 to 932 s each on 16 vCPUs (AMD EPYC).", "r²SCAN relaxation, 2 runs (225 to 227 atoms): 445 to 526 s each on 16 vCPUs (Intel Xeon).", "r²SCAN single point of a contact's cell, 2 runs (225 to 227 atoms): 135 to 158 s each on 32 vCPUs (AMD EPYC).", "r²SCAN single point of the bulk semiconductor in the DFT code (10 atoms): 6 s on 16 vCPUs (AMD EPYC).", "r²SCAN single points of the bulk references in the DFT code, 6 runs (2 to 32 atoms): 3 to 39 s each on 8 vCPUs (AMD EPYC, Intel Xeon)."]}